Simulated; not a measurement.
{"formula": "Cu2AgAu2Ga2", "space_group": "C2/m", "property": "optical response and colour of a metal", "method": {"name": "r²SCAN", "program": "dft", "known_error": "In our tests on 21 metals, its reflectance near 633 nm missed the measured one by 4 percentage points in the median, but by 19 to 28 in copper, TiN and AuAl₂, and in an earlier test by 38 in VN."}, "notes": ["The spectrum is that of independent particles, without local fields or spin–orbit coupling. The free electrons' damping isn't calculated, but taken as 0.1 eV. The transitions between bands are smeared by 0.1 eV, and their lifetimes, which would smooth peaks and dips, are left out.", "A reflectance is a flat surface's at normal incidence, and the colour is that of its mirror reflection in daylight. They and ε are means over polarisations. The film is free-standing and has that mean ε, and the sunlight is AM1.5G. The sphere is far smaller than the wavelength, and a value for a range is a mean over photon energy.", "r²SCAN puts the filled d bands of Cu and Au too high, so any transitions from them begin too low, in a true metal by some tenths of an eV.", "The lowest plasmon is taken as the first energy at which ε₁ rises through zero with an ε₂ under 2, or under 5 if that zero is sharp. The strongest peak of energy loss can lie far higher. Over 8 eV ε₁ often grazes zero, so the plasmon can be many eV wide, and another zero could have counted. Its energy hasn't been tested against measurement."], "values": {"unscreened_plasma_energy_of_free_electrons_eV": 6.8, "least_unscreened_plasma_energy_over_polarisations_eV": 6.14, "polarisation_of_plasmon_and_onset": "in the direction in which the crystal conducts best", "lowest_plasmon_eV": 11.93, "interband_onset_eV": null, "reflectance_percent": {"450 nm": 59, "550 nm": 71, "633 nm": 76, "650 nm": 77}, "permittivity_at_633_nm": {"ε1": -18, "ε2": 15}, "interband_ε2": {"0.5 eV": 81, "0.75 eV": 63, "1 eV": 53, "1.25 eV": 36, "1.5 eV": 26, "2 eV": 13, "3 eV": 9.7, "5 eV": 5.5}, "plasmonic_quality_−ε1/ε2_at_633_nm": 1.3, "colour_CIELAB": {"L*": 87, "a*": 1, "b*": 9, "C*": 9}, "sunlight_absorbed_by_an_opaque_piece_percent": 25, "daylight_through_a_10_nm_film_percent": 29, "width_of_hyperbolic_range_eV": 0.0, "absorption_of_a_small_sphere_in_water_um2_per_um3": {"400 to 700 nm": 18, "700 to 1350 nm": 2.6}, "mean_interband_ε2_from_800_to_2500_nm": 50}, "structure": {"cell": {"a": 8.948, "b": 3.382, "c": 7.051, "beta": 94.17}, "sites": [["Cu", "4i", 0.1407, 0, 0.4509], ["Ag", "2a", 0, 0, 0], ["Au", "4i", 0.2734, 0, 0.8186], ["Ga", "4i", 0.4432, 0, 0.3066]], "relaxed_in": "r²SCAN", "starting_structure": "a calculated one from the Alexandria database"}, "ground_state": {"method": "r²SCAN", "program": "dft", "energy_above_hull_meV_per_atom": 73, "magnetic_order": "none"}, "notes_on_the_results": {"notes": ["The free electrons' plasma energy is 6.80 eV (7.4 at 30° from a, 6.7 along b and 6.1 at 25° from c). The plasmon is given for light polarised in the direction in which the crystal conducts best. With the transitions between bands, the lowest plasmon lies at 11.93 eV, where that polarisation's ε₁ rises through zero and ε₂, with the free electrons' part, is 1.7.", "For light polarised in the direction in which the crystal conducts best, the ε₂ of the transitions between bands is already over 1 at 0.3 eV, the lowest energy that is looked at, so no onset is given. A clear window, in which it stays under 1 just above the plasmon, is looked for only where the plasmon lies under 5 eV.", "At 633 nm, by axis, ε is −21 + 14i along b, −21 + 16i at 36° from c and −13 + 14i at 31° from a. Depending on the polarisation, the reflectance runs from 70 to 80%, a contrast of 10 points.", "The absorption of a small sphere of it in water has no strong, clear peak between 0.5 and 5 eV, but rises to 87 μm² per μm³ by 5 eV. The sphere's plasmon needs ε₁ near −3.5 and a small ε₂."]}, "run_times": {"this_property": ["r²SCAN single point with independent-particle optics (7 atoms, 588 k-points, 294-point k-mesh for the optics, 95 bands, k·p interpolation between the k-points): 2.2 min on 4 vCPUs (AMD EPYC)."]}}